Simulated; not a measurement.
{"formula": "Y2O3", "space_group": "Ia-3", "property": "a dopant's or impurity's charge states, levels and formation energy", "of": {"defect": "Sn on Y's site", "site": ["Y", "8a", 0, 0, 0]}, "series": ["Guests on Y's site in Y2O3 (Ia-3)", "Sn on Y's site in different crystals"], "results": {"r²SCAN": {"method": {"name": "r²SCAN supercell at one k-point, searched from several starting structures in PBEsol, corrected for its size, and set against HSE06's band edges, with the energies of the states that are stable or nearly so from a larger supercell of 160 atoms", "program": "VASP 6.6.1 for the supercells and the alignment of the band edges, and our DFT code for the host's permittivities, gap in HSE06 and competing phases, with our own scripts for the search, the relaxations and the size correction", "known_error": "As it's run here, 16 levels of single donors were 0.12 eV from measured ones on average, or 39% of their mean depth. It gave no value for 4 more, which may be the harder ones. The tests of the method as it's run here weren't blind: the calculation, and our rules for which values count, were refined after results on those cases had been seen, though nothing was fitted to them. With earlier builds and no larger supercell, a blind test missed our pass mark on 20 donors, whose depths were 0.15 eV from measured ones on average (75% of the mean depth). Formation energies were checked only for 8 interstitial 3d metals in Si, and were 0.43 eV (16%) from measured ones on average, and mostly too low.", "formation_energies": "They are VASP's, all lowered by 0.07 eV, which is our DFT code's difference from it on single points at a charge of +1, each with its own elements. That is because VASP's PAW files here are lighter."}, "values": {"host_band_gap_in_HSE06_eV": 5.65, "stable_charges": [1, -1, -2, -3], "transition_levels": [{"charges": "+1/-1", "above_valence_band_eV": 4.01, "below_conduction_band_eV": 1.64}, {"charges": "-1/-2", "above_valence_band_eV": 5.35, "below_conduction_band_eV": 0.3}, {"charges": "-2/-3", "above_valence_band_eV": 5.46, "below_conduction_band_eV": 0.2}], "formation_energy_with_fermi_level_at_valence_band_top_eV": {"+1": 2.51, "0": 6.92, "-1": 10.54, "-2": 15.89, "-3": 21.35}, "formation_energy_with_fermi_level_in_mid_gap_eV": 5.34, "growth_for_these_energies": {"chemical_potentials_from_elements_at_0_K_eV": {"Sn": 0.0, "Y": 0.0}}, "unpaired_electrons": {"+1": 0, "-1": 0, "-2": 1, "-3": 0}, "capture_of_a_carrier": {"charge_before": -1, "captures": "hole", "zero_phonon_line_eV": 3.62, "relaxation_energy_eV": 1.27, "mean_phonon_energy_meV": 48, "huang_rhys_factor": 26.5, "classical_barrier_to_nonradiative_capture_eV": 1.08, "emission_peak_if_radiative_eV": 2.34, "emission_width_at_300_K_eV": 0.68}}, "bader_charges": {"method": "Bader's partition of r²SCAN's density in our DFT code, on VASP's structures and spins, in units of e. They are usually much smaller than formal charges.", "by_the_cell's_charge": {"+1": {"guest": 2.52, "atom_that_it_replaces": 2.22, "nearest_neighbours": [{"element": "O", "count": 6, "mean_charge": -1.43, "in_the_perfect_crystal": -1.47}]}, "−1": {"guest": 1.39, "atom_that_it_replaces": 2.22, "nearest_neighbours": [{"element": "O", "count": 6, "mean_charge": -1.44, "in_the_perfect_crystal": -1.47}]}, "−2": {"guest": 0.81, "atom_that_it_replaces": 2.22, "nearest_neighbours": [{"element": "O", "count": 6, "mean_charge": -1.44, "in_the_perfect_crystal": -1.47}]}, "−3": {"guest": 0.27, "atom_that_it_replaces": 2.22, "nearest_neighbours": [{"element": "O", "count": 3, "mean_charge": -1.44, "in_the_perfect_crystal": -1.47}]}}}, "second_code": {"method": "Our DFT code repeated the stable states in r²SCAN as single points on VASP's structures and spins, with its own PAW files and its own energies of the elements. It then searched each for a lower electronic state, with the spin free and the atoms held. The structures, the band edges, any change in a larger supercell and any hydrogen-like estimate are taken from the first calculation, so those aren't checked.", "levels_above_valence_band": {"(+1/−1)": {"VASP_eV": 4.01, "dft_eV": 4.04, "difference_as_percent_of_the_gap": 0.5}, "(−1/−2)": {"VASP_eV": 5.35, "dft_eV": 5.35, "difference_as_percent_of_the_gap": -0.1}, "(−2/−3)": {"VASP_eV": 5.46, "dft_eV": 5.44, "difference_as_percent_of_the_gap": -0.4}}, "formation_energy_from_the_elements_in_mid_gap": {"VASP_eV": 5.41, "dft_eV": 5.34, "difference_as_percent": -1.3}, "search_by_charge": {"+1": "It found no state more than 0.05 eV lower.", "−1": "It found no state more than 0.05 eV lower.", "−2": "It found no state more than 0.05 eV lower.", "−3": "It found no state more than 0.05 eV lower."}}, "g0w0": {"method": "Our DFT code ran G₀W₀ from r²SCAN, without spin–orbit coupling, on the host's own cell, with a k-mesh of 2×2×2, and on the defect's closed shells, with the supercell's 80 sites and one k-point. A closed shell's quasiparticle gives the level with the atoms held, and our own code corrects that for the cell's size, taking its charge as a point. VASP's energy of the relaxation that follows is added where an electron leaves, and subtracted where one arrives. A level that takes several electrons at once is the mean of its steps. These levels weren't converged in the cell's size or checked against measurements, and a d or f level can depend strongly on the functional from which G₀W₀ starts.", "host's_gap_eV": 6.19, "levels": {"(+1/−1)": {"r²SCAN's_level_as_percent_of_HSE06's_gap": 71, "G₀W₀'s_level_above_its_valence_band_eV": 4.28, "as_percent_of_its_gap": 69, "steps": [{"from_charge": 1, "to_charge": 0, "G₀W₀'s_level_with_the_atoms_held_eV": 5.66, "r²SCAN's_relaxation_energy_eV": 0.83, "change_in_a_larger_supercell_eV": -0.01}, {"from_charge": -1, "to_charge": 0, "G₀W₀'s_level_with_the_atoms_held_eV": 2.48, "r²SCAN's_relaxation_energy_eV": 1.27, "change_in_a_larger_supercell_eV": -0.01}]}, "(−1/−2)": {"r²SCAN's_level_as_percent_of_HSE06's_gap": 95, "G₀W₀'s_level_above_its_valence_band_eV": 5.81, "as_percent_of_its_gap": 94, "steps": [{"from_charge": -1, "to_charge": -2, "G₀W₀'s_level_with_the_atoms_held_eV": 6.72, "r²SCAN's_relaxation_energy_eV": 0.83, "change_in_a_larger_supercell_eV": -0.07}]}, "(−2/−3)": {"r²SCAN's_level_as_percent_of_HSE06's_gap": 97, "G₀W₀'s_level_above_its_valence_band_eV": 5.79, "as_percent_of_its_gap": 94, "steps": [{"from_charge": -3, "to_charge": -2, "G₀W₀'s_level_with_the_atoms_held_eV": 5.02, "r²SCAN's_relaxation_energy_eV": 0.84, "change_in_a_larger_supercell_eV": -0.07}]}}}}, "HSE06": {"method": {"name": "HSE06 supercell at one k-point, with the atoms relaxed from where r²SCAN left them after a search in PBEsol, and corrected for its size, with r²SCAN's changes of energy in a larger supercell of 160 atoms", "program": "Our DFT code, after the semilocal runs in VASP 6.6.1, with our own scripts for the search, the relaxations and the size correction", "known_error": "As it's run here, 19 levels of single donors were 0.10 eV from measured ones on average, or 32% of their mean depth. It gave no value for 1 more, which may be the harder ones. The tests of the method as it's run here weren't blind: the calculation, and our rules for which values count, were refined after results on those cases had been seen, though nothing was fitted to them. With an earlier build of VASP, no larger supercell and the atoms held, a blind test missed our pass mark on 20 donors, whose depths were 0.13 eV from measured ones on average (59% of the mean depth)."}, "values": {"host_band_gap_eV": 5.65, "stable_charges": [1, -1, -3], "further_charges_may_be_stable": true, "transition_levels": [{"charges": "+1/-1", "above_valence_band_eV": 4.0, "below_conduction_band_eV": 1.65}, {"charges": "-1/-3", "above_valence_band_eV": 5.37, "below_conduction_band_eV": 0.29}]}}, "DD-RSH-CAM": {"method": {"name": "DD-RSH-CAM supercell at one k-point, with the atoms relaxed from where r²SCAN left them after a search in PBEsol, and corrected for its size, with r²SCAN's changes of energy in a larger supercell of 160 atoms", "program": "Our DFT code, after the semilocal runs in VASP 6.6.1, with our own scripts for the search, the relaxations and the size correction", "known_error": "As it's run here, 20 levels of single donors were 0.15 eV from measured ones on average, or 50% of their mean depth, and mostly too deep. The tests of the method as it's run here weren't blind: the calculation, and our rules for which values count, were refined after results on those cases had been seen, though nothing was fitted to them. With an earlier build of VASP, no larger supercell and the atoms held, a blind test missed our pass mark on 17 donors, whose depths were 0.19 eV from measured ones on average (79% of the mean depth)."}, "values": {"host_band_gap_eV": 7.08, "stable_charges": [1, -1, -2, -3], "transition_levels": [{"charges": "+1/-1", "above_valence_band_eV": 5.17, "below_conduction_band_eV": 1.91}, {"charges": "-1/-2", "above_valence_band_eV": 6.33, "below_conduction_band_eV": 0.75}, {"charges": "-2/-3", "above_valence_band_eV": 6.42, "below_conduction_band_eV": 0.66}], "capture_of_a_carrier": {"charge_before": -2, "captures": "hole", "zero_phonon_line_eV": 6.33, "relaxation_energy_eV": 1.38, "mean_phonon_energy_meV": 44, "huang_rhys_factor": 31.4, "classical_barrier_to_nonradiative_capture_eV": 4.46, "emission_peak_if_radiative_eV": 4.96, "emission_width_at_300_K_eV": 0.7}}}}, "agreement": "The functionals r²SCAN, HSE06 and DD-RSH-CAM agree that this defect can turn positive (a donor level) or negative (an acceptor level), but not on its charges: in r²SCAN and DD-RSH-CAM it is stable at a charge of +1, −1, −2 and −3; in HSE06 at +1, −1 and −3. A level counts here however deep it is, and needn't dope the crystal. Further charges may be stable in HSE06. Of the levels that can be compared, (−1/−2) differs most: r²SCAN and DD-RSH-CAM put it 95% and 89% of the way up their gaps, and differ by 6% of the gap. These results aren't independent: the hybrids start from r²SCAN's structures and spins, or from each other's, and try no other charge, and r²SCAN takes HSE06's band edges.", "formation_energy_from_the_elements_in_mid_gap": {"about": "The guest comes from its element at 0 K, and any atom that it replaces returns to its own, so no compound limits their chemical potentials. The Fermi level is in the middle of HSE06's gap, and each method has its own lowest charge there. The elements have r²SCAN's structures and magnetic orders in each method, but for weak moments and moves worth under 0.05 eV, and any change that r²SCAN found in a larger supercell is added in each. Unless it's noted otherwise, the r²SCAN and rev-vdW-DF2 values are VASP's, shifted by our DFT code's difference from it on single points in r²SCAN. The HSE06 value comes from the same code and supercells as its levels, with no dispersion forces. The rev-vdW-DF2 value comes from single points in VASP on r²SCAN's structures and spins, at each charge within 0.5 eV of the lowest in r²SCAN. HSE06's and rev-vdW-DF2's formation energies haven't been checked against measurements. HSE06's value rests on elemental Y, and a hybrid is poorly suited to a metal with partly filled d bands.", "r²SCAN": {"program": "VASP, shifted towards our DFT code", "charge": 1, "energy_eV": 5.34}, "HSE06": {"program": "our DFT code", "charge": 1, "energy_eV": 5.45, "by_charge_with_fermi_level_at_valence_band_top_eV": {"+1": 2.62, "−1": 10.62, "−3": 21.36}}, "rev-vdW-DF2": {"program": "VASP, shifted towards our DFT code", "charge": 1, "energy_eV": 5.34}, "agreement": {"on_the_sign": "they agree", "spread_eV": 0.11, "spread_as_percent_of_the_mean_size": 2}}, "explaining_quantities": {"about": "These are for the first supercell, and the charges that came out stable, except those whose energy is only an estimate. Each functional relaxes from the last one's structure, and stops once it's predicted to gain under 8 meV more (16 in r²SCAN, after its first step), so distances may be a few hundredths of an Å off its own minimum, or still the last one's. One k-point can split bonds that should be equal, by as much as 6% for a soft centre in a narrow gap, and so a splitting of that size doesn't show a real distortion. A guest's move off its site may be false too. Orbitals are Kohn–Sham ones at the supercell's one k-point, which misses the band edges, and count from that functional's own valence-band top with no correction for the cell's charge, so they aren't transition levels. The nearest atoms needn't all be bonded.", "host_band_edges_on_r²SCAN's_structure_with_the_mean_potentials_aligned": {"r²SCAN": {"valence_band_top_eV": 0.0, "conduction_band_bottom_eV": 4.67}, "HSE06": {"valence_band_top_eV": -0.74, "conduction_band_bottom_eV": 4.92}}, "host_static_permittivity_in_r²SCAN_principal_values": [12.8, 12.8, 12.8], "r²SCAN": {"moments_and_shares": "within VASP's atomic spheres", "nearest_atoms_of_the_replaced_atom_Å": {"O": [2.28, 2.28, 2.28, 2.28, 2.28, 2.28]}, "by_charge": {"+1": {"nearest_atoms_Å": {"O": [2.12, 2.12, 2.12, 2.12, 2.12, 2.12]}, "guest_off_its_site_Å": 0.0, "largest_move_of_a_host_atom_Å": 0.18, "the_cell's_moment_μB": 0, "highest_filled_orbital": {"eV": -0.08, "percent_on_the_guest": 0}, "lowest_empty_orbital": {"eV": 4.28, "percent_on_the_guest": 26}}, "-1": {"no_atom_moved_in_this_functional": true, "nearest_atoms_Å": {"O": [2.43, 2.44, 2.44, 2.46, 2.47, 2.48]}, "guest_off_its_site_Å": 0.02, "largest_move_of_a_host_atom_Å": 0.21, "the_cell's_moment_μB": 0, "highest_filled_orbital": {"eV": 2.09, "percent_on_the_guest": 36}, "lowest_empty_orbital": {"eV": 4.92, "percent_on_the_guest": 27}}, "-2": {"nearest_atoms_Å": {"O": [2.4, 2.41, 2.41, 2.79, 2.8, 2.8]}, "guest_off_its_site_Å": 0.48, "largest_move_of_a_host_atom_Å": 0.31, "the_cell's_moment_μB": 1, "moment_on_the_guest_μB": 0.23, "highest_filled_orbital": {"eV": 3.58, "percent_on_the_guest": 40}, "lowest_empty_orbital": {"eV": 4.69, "percent_on_the_guest": 33}}, "-3": {"no_atom_moved_in_this_functional": true, "nearest_atoms_Å": {"O": [2.38, 2.39, 2.4, 3.07, 3.08, 3.09]}, "guest_off_its_site_Å": 0.73, "largest_move_of_a_host_atom_Å": 0.45, "the_cell's_moment_μB": 0, "highest_filled_orbital": {"eV": 3.86, "percent_on_the_guest": 41}, "lowest_empty_orbital": {"eV": 5.18, "percent_on_the_guest": 2}}}}, "HSE06": {"moments_and_shares": "Hirshfeld's and Voronoi's, in our DFT code", "nearest_atoms_of_the_replaced_atom_Å": {"O": [2.28, 2.28, 2.28, 2.28, 2.28, 2.28]}, "by_charge": {"+1": {"nearest_atoms_Å": {"O": [2.12, 2.12, 2.12, 2.12, 2.12, 2.12]}, "guest_off_its_site_Å": 0.0, "largest_move_of_a_host_atom_Å": 0.19, "the_cell's_moment_μB": 0, "highest_filled_orbital": {"eV": -0.09, "percent_on_the_guest": 0}, "lowest_empty_orbital": {"eV": 5.35, "percent_on_the_guest": 14}}, "-1": {"no_atom_moved_in_this_functional": true, "nearest_atoms_Å": {"O": [2.43, 2.44, 2.44, 2.47, 2.47, 2.48]}, "guest_off_its_site_Å": 0.02, "largest_move_of_a_host_atom_Å": 0.21, "the_cell's_moment_μB": 0, "highest_filled_orbital": {"eV": 2.44, "percent_on_the_guest": 32}, "lowest_empty_orbital": {"eV": 5.92, "percent_on_the_guest": 21}}, "-3": {"nearest_atoms_Å": {"O": [2.38, 2.39, 2.4, 3.11, 3.12, 3.13]}, "guest_off_its_site_Å": 0.75, "largest_move_of_a_host_atom_Å": 0.48, "the_cell's_moment_μB": 0, "highest_filled_orbital": {"eV": 4.19, "percent_on_the_guest": 42}, "lowest_empty_orbital": {"eV": 6.19, "percent_on_the_guest": 1}}}}, "DD-RSH-CAM": {"moments_and_shares": "Hirshfeld's and Voronoi's, in our DFT code", "nearest_atoms_of_the_replaced_atom_Å": {"O": [2.28, 2.28, 2.28, 2.28, 2.28, 2.28]}, "by_charge": {"+1": {"nearest_atoms_Å": {"O": [2.1, 2.1, 2.1, 2.1, 2.1, 2.1]}, "guest_off_its_site_Å": 0.0, "largest_move_of_a_host_atom_Å": 0.2, "the_cell's_moment_μB": 0, "highest_filled_orbital": {"eV": -0.09, "percent_on_the_guest": 0}, "lowest_empty_orbital": {"eV": 6.94, "percent_on_the_guest": 10}}, "-1": {"nearest_atoms_Å": {"O": [2.44, 2.45, 2.45, 2.47, 2.48, 2.48]}, "guest_off_its_site_Å": 0.02, "largest_move_of_a_host_atom_Å": 0.22, "the_cell's_moment_μB": 0, "highest_filled_orbital": {"eV": 2.83, "percent_on_the_guest": 35}, "lowest_empty_orbital": {"eV": 7.31, "percent_on_the_guest": 23}}, "-2": {"nearest_atoms_Å": {"O": [2.39, 2.4, 2.4, 2.83, 2.83, 2.84]}, "guest_off_its_site_Å": 0.48, "largest_move_of_a_host_atom_Å": 0.34, "the_cell's_moment_μB": 1, "moment_on_the_guest_μB": 0.42, "highest_filled_orbital": {"eV": 4.6, "percent_on_the_guest": 41}, "lowest_empty_orbital": {"eV": 7.14, "percent_on_the_guest": 31}}, "-3": {"nearest_atoms_Å": {"O": [2.38, 2.39, 2.39, 3.18, 3.18, 3.19]}, "guest_off_its_site_Å": 0.76, "largest_move_of_a_host_atom_Å": 0.53, "the_cell's_moment_μB": 0, "highest_filled_orbital": {"eV": 4.78, "percent_on_the_guest": 44}, "lowest_empty_orbital": {"eV": 7.68, "percent_on_the_guest": 1}}}}}, "structure": {"host": {"relaxed_in": "r²SCAN", "relaxed_by": "our DFT code", "cell": {"a": 10.609}, "sites": [["Y", "8a", 0, 0, 0], ["Y", "24d", 0.2826, 0, 0.25], ["O", "48e", 0.0983, 0.1408, 0.6299]], "starting_structure": "a measured one from the Crystallography Open Database"}, "defect_in_r²SCAN": {"supercell_vectors_Å": [[0.0, 0.0, -10.609], [0.0, 10.609, 0.0], [10.609, 0.0, 0.0]], "the_16_nearest_atoms_from_the_guest_by_charge_Å": {"+1": [["O", -0.91, 1.39, 1.31], ["O", -1.31, 0.9, -1.4], ["O", 1.31, -0.91, 1.39], ["O", 1.39, 1.31, -0.9], ["O", 0.9, -1.4, -1.31], ["O", -1.4, -1.31, 0.9], ["Y", -0.02, 2.64, -2.28], ["Y", 2.28, 0.02, -2.65], ["Y", -2.28, -0.02, 2.65], ["Y", 2.64, -2.28, -0.02], ["Y", 0.02, -2.65, 2.28], ["Y", -2.65, 2.28, 0.01], ["Y", 0.03, 2.65, 2.99], ["Y", 2.99, 0.03, 2.65], ["Y", 2.65, 2.99, 0.03], ["Y", -0.03, -2.65, -3.0]], "-1": [["O", -1.44, 1.14, -1.6], ["O", -1.6, -1.45, 1.15], ["O", 1.15, -1.6, -1.45], ["O", -1.2, 1.6, 1.44], ["O", 1.6, 1.44, -1.2], ["O", 1.45, -1.21, 1.61], ["Y", 0.01, 2.64, -2.34], ["Y", -2.34, 0.01, 2.65], ["Y", -2.67, 2.31, -0.03], ["Y", 2.65, -2.34, 0.01], ["Y", 2.32, -0.03, -2.67], ["Y", -0.03, -2.68, 2.32], ["Y", 2.64, 2.98, -0.03], ["Y", -0.03, 2.64, 2.99], ["Y", 2.99, -0.03, 2.64], ["Y", -3.01, 0.0, -2.66]], "-2": [["O", 1.56, -1.39, -1.2], ["O", -1.39, -1.2, 1.56], ["O", -1.2, 1.56, -1.39], ["O", 1.75, -0.99, 1.94], ["O", 1.94, 1.75, -0.99], ["O", -0.99, 1.94, 1.75], ["Y", 0.25, -2.39, 2.63], ["Y", 2.63, 0.26, -2.39], ["Y", -2.39, 2.63, 0.25], ["Y", -2.34, -2.69, 0.25], ["Y", 0.25, -2.33, -2.69], ["Y", -2.69, 0.25, -2.34], ["Y", 2.95, -2.06, 0.33], ["Y", -2.06, 0.33, 2.95], ["Y", 0.33, 2.95, -2.06], ["O", -0.74, -3.58, -1.11]], "-3": [["O", 1.7, -1.27, -1.07], ["O", -1.27, -1.07, 1.71], ["O", -1.08, 1.72, -1.28], ["O", 1.96, -0.92, 2.18], ["O", 2.18, 1.96, -0.92], ["O", -0.93, 2.19, 1.97], ["Y", 0.33, -2.16, -2.52], ["Y", -2.16, -2.52, 0.33], ["Y", -2.52, 0.33, -2.16], ["Y", 0.39, -2.25, 2.77], ["Y", 2.77, 0.4, -2.25], ["Y", -2.25, 2.77, 0.39], ["Y", 3.07, -1.91, 0.49], ["Y", -1.91, 0.49, 3.07], ["Y", 0.48, 3.07, -1.91], ["O", -0.58, -3.5, -0.98]]}}}, "notes": {"on all the methods": ["Charges from +1 to −3 were calculated, in a supercell of 80 atoms whose images lie 10.6 Å apart. There, at one mean-value k-point, away from Γ, VASP relaxed 75 defect structures with PBEsol, and then, with r²SCAN, the best at each charge that the defect held. A relaxation stops, often at its first step in the second functional, once it is predicted to gain under 4 meV more in the first or 8 meV in the second (16 after its first step), and that gain is counted. One that runs out of steps may have up to 50 meV left. The size correction (after Kumagai and Oba) uses a static permittivity of 12.8. Of the structures in PBEsol, 36 began from random distortions on the reported site, at charges of +1, 0, −1, −2 and −3. Where PBEsol left other forms near the best there, the lowest few were relaxed in r²SCAN too. Last, eight in PBEsol began from the best structure of a nearby charge. That stage found no clearly lower state that is counted. Each of two sites of Y had its own search through the charges. The numbers here are for the site Y1, on which the defect costs least in r²SCAN, to within 0.05 eV, at a charge of −1.", "The levels on the other site are only for information, and are from r²SCAN's energies in the first supercell, counted from HSE06's valence-band top. On Y2 it costs 0.14 eV more in mid-gap, and has (+1/−1) at 4.03 eV.", "Only the nearest neighbours are listed, so longer bonds may be left out.", "An element's sites are numbered in the order in which the structure lists them.", "Every value leaves out spin–orbit coupling, which in r²SCAN hardly changes the host's gap.", "The host was relaxed with its symmetry kept. On a coarser k-mesh that both codes took, VASP's gap with the supercell's PAW files differs from our DFT code's in HSE06 by −0.007 eV (−0.1%), and in DD-RSH-CAM by −0.018 eV (−0.3%).", "DD-RSH-CAM's share of exact exchange comes from the electronic permittivity in r²SCAN, and wasn't made self-consistent. Fitted to the screening in the random-phase approximation on r²SCAN's bands, its inverse range is 1.37 Å⁻¹.", "The search can still miss a lower structure. In 91 settled defects of a random sample, twelve further random starting structures at each charge that they held lowered the least energy at some Fermi level by over 0.1 eV in 11, in r²SCAN's first supercell. The median of those falls was 0.4 eV (17% of the gap), and the largest 1.9 eV. Counting unstable charges too, 27 of 424 states fell by over 0.1 eV. This record's values include no such further random structures.", "To scale any error here, 0.1 eV is 1.8% of this crystal's gap in HSE06. The tests and other runs of ours that the methods' notes cite mostly used earlier builds of the programs."], "on r²SCAN": ["Aligned by the mean electrostatic potential, HSE06's valence-band top lies 0.74 eV below r²SCAN's, and its conduction-band bottom 0.24 eV above r²SCAN's, whose gap is 4.67 eV with the supercell's settings. Unless it is said below, a deep level stays put while those edges move, so its depth changes by that edge's shift.", "With r²SCAN, VASP also relaxed the states that are stable or nearly so in a larger supercell, of 160 atoms whose images lie 15.0 Å apart, and corrected them likewise. That changed their energies by +0.01 eV at +1, 0.00 eV at 0, −0.01 eV at −1, −0.08 eV at −2 and −0.15 eV at −3. The results include those changes, while the structures and the relaxation that follows a capture are the first cell's. Any other charge takes the change of the nearest one that was repeated. Counting from the valence-band top, the first cell alone gave (+1/−1) at 4.02 eV; (−1/−2) at 5.43 eV; (−2/−3) at 5.52 eV.", "The level (+1/−1) takes more than one electron at once (negative U), and there the charge 0 lies 0.40 eV higher.", "At a charge of +1, it has 6 O at 2.12 Å, where Y had 6 O at 2.28 Å. At a charge of −1, it has 6 O at 2.43 to 2.48 Å, where Y had 6 O at 2.28 Å. At a charge of −2, with one unpaired electron and 41% of the atoms' spin on one Sn, it has 6 O at 2.40 to 2.80 Å, where Y had 6 O at 2.28 Å, and lies 0.5 Å off the site. At a charge of −3, it has 3 O at 2.39 Å, where Y had 6 O at 2.28 Å (of which 3 O are now 3.08 Å away), and lies 0.7 Å off the site.", "At a charge of −1 the defect can capture a hole from the valence-band top, which frees 3.62 eV. The atoms then move, by 2.2 amu^½ Å in mass-weighted distance, and give 1.27 eV to phonons, so the emission peaks at 2.34 eV. Of that relaxation, 0.33 eV is the correction for the cell's size, mostly for the ions' polarisation beyond it. The motion and its forces are only those within the cell. By the forces that set off that motion, the phonons' mean energy is 48 meV, and so the Huang–Rhys factor is 26. That makes the band 0.58 eV wide at half its height in the cold, and 0.68 eV at 300 K. The two states' parabolas cross 1.1 eV up, which is the classical barrier to capture without light. Any error in HSE06's gap passes into these energies. This capture is at the level (0/−1), 3.62 eV above the valence-band top and 2.04 eV below the conduction-band bottom. That isn't among the levels above, since the state at a charge of 0 misses being stable by 0.40 eV where it comes nearest. In that state, with one unpaired electron and 39% of the atoms' spin on one Sn, it has 6 O at 2.28 Å, where Y had 6 O at 2.28 Å. Stiff modes rule the phonons' mean energy, so the Huang–Rhys factor is a lower bound. The hole is taken from its band's edge, though by this method it first traps itself in this crystal, by 0.51 eV, which would lower the zero-phonon line by as much. In our tests of an earlier version of this method in GaN, emission peaks were 0.15 to 0.9 eV too low, or 4 to 26% of its gap.", "That near the conduction-band bottom, and at so high a charge, (−2/−3) may not lie in the gap at all, given the error of the correction for the cell's size.", "The level (−2/−3) lies inside r²SCAN's own conduction band, and would leave the gap if it moved with that edge to HSE06's. By this method, the last electron at a charge of −2 and −3 is bound hardly more deeply, if at all, than one that traps itself in the perfect crystal, which gains perhaps 0.41 eV with its self-interaction avoided. So it may belong or pass to the host, and those charges may not be stable. The charge −2 is stable by only 0.05 eV, which is within this method's error, so it may not be stable at all. HSE06 often makes so wide a gap too narrow, by a few tenths of an eV or, in the widest, by over 2 eV, so levels may lie further from one edge or both than is given, and one just inside the true gap may be missed. The edges' error also passes into the formation energies of charged states, and of those with a shallow or localised carrier.", "The formation energies count from the elements at 0 K, and not from a real growth, since a compound that limits that is held out so that predictions can be checked on it. So they don't tell how readily the defect forms, and may be below zero."], "on HSE06": ["Our DFT code then relaxed the perfect cell and five of the defect's structures in HSE06, on the same lattice. The perfect cell's atoms hardly moved. The valence-band top and the gap of 5.65 eV are HSE06's by our DFT code for the crystal's own cell, whose atoms were relaxed likewise, but on a k-mesh and with its symmetry kept. That hardly changed the gap.", "At each structure's end our DFT code searched for a lower electronic state, with the net spin free. The atoms were held in that search, so it can miss a state that is lower only once they have moved. For the states that count it found none more than 0.03 eV lower.", "With r²SCAN, VASP also relaxed the states that are stable or nearly so in a larger supercell, of 160 atoms whose images lie 15.0 Å apart, and corrected them likewise. That changed their energies by +0.01 eV at +1, 0.00 eV at 0, −0.01 eV at −1, −0.08 eV at −2 and −0.15 eV at −3. HSE06 wasn't run in that cell, and its energies at those charges are given the same changes. Any other charge takes the change of the nearest one that was repeated.", "As the Fermi level rises through the gap, the defect's charge goes from +1 to −1, then −3. (+1/−1) lies 4.00 eV above the valence-band top and 1.65 eV below the conduction-band bottom. It takes more than one electron at once (negative U), and there the charge 0 lies 0.46 eV higher. (−1/−3) lies 5.37 eV above the valence-band top and 0.29 eV below the conduction-band bottom. It takes more than one electron at once, but there the charge −2 lies 0.00 eV higher, so near that a negative U isn't shown.", "Counting from the valence-band top, the study from r²SCAN's energies, in the same gap, has (+1/−1) at 4.01 eV; (−1/−2) at 5.35 eV; (−2/−3) at 5.46 eV.", "At a charge of +1, it has 6 O at 2.12 Å, where Y had 6 O at 2.28 Å. At a charge of −1, it has 6 O at 2.43 to 2.48 Å, where Y had 6 O at 2.28 Å. At a charge of −3, it has 3 O at 2.39 Å, where Y had 6 O at 2.28 Å (of which 3 O are now 3.12 Å away), and lies 0.8 Å off the site.", "The defect's own relaxation in HSE06 gained 0.01 eV at +1, 0.00 eV at 0, 0.00 eV at −1, 0.01 eV at −2 and 0.02 eV at −3.", "The following capture's numbers are only for information, and aren't settled, since one of its two states isn't counted as stable. At a charge of −1 the defect can capture a hole from the valence-band top, which frees 3.54 eV. The atoms then move, by 2.2 amu^½ Å in mass-weighted distance, and give 1.31 eV to phonons, so the emission peaks at 2.23 eV. Of that relaxation, 0.33 eV is the correction for the cell's size, mostly for the ions' polarisation beyond it. The motion and its forces are only those within the cell. By the forces that set off that motion, the phonons' mean energy is 50 meV, and so the Huang–Rhys factor is 26. That makes the band 0.60 eV wide at half its height in the cold, and 0.70 eV at 300 K. The two states' parabolas cross 0.95 eV up, which is the classical barrier to capture without light. Any error in HSE06's gap passes into these energies. This capture is at the level (0/−1), 3.54 eV above the valence-band top and 2.11 eV below the conduction-band bottom. That isn't among the levels above, since the state at a charge of 0 misses being stable by 0.46 eV where it comes nearest. In that state, with one unpaired electron and 33% of the atoms' spin on one Sn, it has 6 O at 2.28 Å, where Y had 6 O at 2.28 Å.", "That near the conduction-band bottom, and at so high a charge, (−1/−3) may not lie in the gap at all, given the error of the correction for the cell's size.", "In the study in r²SCAN, the last electron at a charge of −3 is bound hardly more deeply, if at all, than one that traps itself in the perfect crystal, which gains perhaps 0.41 eV with its self-interaction avoided. So it may belong or pass to the host, and that charge may not be stable. HSE06 often makes so wide a gap too narrow, by a few tenths of an eV or, in the widest, by over 2 eV, so levels may lie further from one edge or both than is given, and one just inside the true gap may be missed."], "on DD-RSH-CAM": ["Our DFT code then relaxed the perfect cell and five of the defect's structures in DD-RSH-CAM, on the same lattice. The perfect cell's atoms moved by up to 0.01 Å, which gained 0.03 eV, and the defect's structures were given the same moves beforehand. The valence-band top and the gap of 7.08 eV are DD-RSH-CAM's by our DFT code for the crystal's own cell, whose atoms were relaxed likewise, but on a k-mesh and with its symmetry kept. That hardly changed the gap. DD-RSH-CAM's share of exact exchange falls from 100% at short range to 27% at long range, which is the inverse of the crystal's electronic permittivity, and is half way between at 0.3 Å.", "At each structure's end our DFT code searched for a lower electronic state, with the net spin free. The atoms were held in that search, so it can miss a state that is lower only once they have moved. For the states that count it found none more than 0.03 eV lower.", "With r²SCAN, VASP also relaxed the states that are stable or nearly so in a larger supercell, of 160 atoms whose images lie 15.0 Å apart, and corrected them likewise. That changed their energies by +0.01 eV at +1, 0.00 eV at 0, −0.01 eV at −1, −0.08 eV at −2 and −0.15 eV at −3. DD-RSH-CAM wasn't run in that cell, and its energies at those charges are given the same changes. Any other charge takes the change of the nearest one that was repeated.", "As the Fermi level rises through the gap, the defect's charge goes from +1 to −1, then −2, then −3. (+1/−1) lies 5.17 eV above the valence-band top and 1.91 eV below the conduction-band bottom. It takes more than one electron at once (negative U), and there the charge 0 lies 0.54 eV higher. (−1/−2) lies 6.33 eV above the valence-band top and 0.75 eV below the conduction-band bottom. (−2/−3) lies 6.42 eV above the valence-band top and 0.66 eV below the conduction-band bottom.", "Counting from the valence-band top, the study from r²SCAN's energies, in HSE06's gap of 5.7 eV, has (+1/−1) at 4.01 eV; (−1/−2) at 5.35 eV; (−2/−3) at 5.46 eV. That puts (+1/−1) 1.64 eV, (−1/−2) 0.30 eV and (−2/−3) 0.20 eV below HSE06's conduction-band bottom.", "At a charge of +1, it has 6 O at 2.10 Å, where Y had 6 O at 2.28 Å. At a charge of −1, it has 6 O at 2.44 to 2.48 Å, where Y had 6 O at 2.28 Å. At a charge of −2, with one unpaired electron and 42% of the atoms' spin on one Sn, it has 6 O at 2.39 to 2.84 Å, where Y had 6 O at 2.28 Å, and lies 0.5 Å off the site. At a charge of −3, it has 3 O at 2.39 Å, where Y had 6 O at 2.28 Å (of which 3 O are now 3.18 Å away), and lies 0.8 Å off the site.", "The defect's own relaxation in DD-RSH-CAM gained 0.02 eV at +1, 0.00 eV at 0, 0.00 eV at −1, 0.03 eV at −2 and 0.05 eV at −3.", "At a charge of −2 the defect can capture a hole from the valence-band top, which frees 6.33 eV. The atoms then move, by 5.7 amu^½ Å in mass-weighted distance, and give 1.38 eV to phonons, so the emission peaks at 4.96 eV. Of that relaxation, 0.34 eV is the correction for the cell's size, mostly for the ions' polarisation beyond it. The motion and its forces are only those within the cell. By the forces that set off that motion, the phonons' mean energy is 44 meV, and so the Huang–Rhys factor is 31. That makes the band 0.58 eV wide at half its height in the cold, and 0.70 eV at 300 K. The two states' parabolas cross 4.5 eV up, which is the classical barrier to capture without light. Any error in DD-RSH-CAM's gap passes into these energies. Stiff modes rule the phonons' mean energy, so the Huang–Rhys factor is a lower bound. This hybrid's light, as it's calculated here, wasn't checked against measurement.", "The charge −2 is stable by only 0.04 eV, which is within this method's error, so it may not be stable at all. In the study in r²SCAN, the last electron at a charge of −2 and −3 is bound hardly more deeply, if at all, than one that traps itself in the perfect crystal, which gains perhaps 0.41 eV with its self-interaction avoided. So it may belong or pass to the host, and those charges may not be stable. In our tests on oxides of Zn, Cd or main-group metals, DD-RSH-CAM's gap was usually wider than the measured one, in nine of them by 0.7 eV on average. So this gap may be too wide, and levels may lie nearer one edge or both than is given."]}, "run_times": ["HSE06 single point, with a search for lower states, in our DFT code (80 atoms): 388 s on 8 vCPUs (AMD EPYC).", "HSE06 relaxation, with a search for lower states, in our DFT code (80 atoms): 232 s on 8 vCPUs (AMD EPYC).", "HSE06 band edges of the host in our DFT code (40 atoms): 54 s on 16 vCPUs (AMD EPYC).", "HSE06 relaxation of the host's own cell in our DFT code (40 atoms): 318 s on 8 vCPUs (Intel Xeon).", "HSE06 band edges of the host in our DFT code (40 atoms): 151 s on 8 vCPUs (Intel Xeon).", "HSE06 relaxation, with a search for lower states, in our DFT code, 5 runs (80 atoms): 16 to 22 s each on one H200.", "DD-RSH-CAM single point, with a search for lower states, in our DFT code (80 atoms): 528 s on 8 vCPUs (AMD EPYC).", "DD-RSH-CAM relaxation, with a search for lower states, in our DFT code (80 atoms): 414 s on 8 vCPUs (AMD EPYC).", "DD-RSH-CAM band edges of the host in our DFT code (40 atoms): 93 s on 16 vCPUs (AMD EPYC).", "DD-RSH-CAM relaxation of the host's own cell in our DFT code (40 atoms): 278 s on 8 vCPUs (AMD EPYC).", "DD-RSH-CAM band edges of the host in our DFT code (40 atoms): 675 s on 8 vCPUs (Intel Xeon).", "DD-RSH-CAM relaxation, with a search for lower states, in our DFT code, 5 runs (80 atoms): 27 to 35 s each on one H200.", "HSE06 single point, with a search for lower states, in our DFT code (80 atoms): 15 s on one H200.", "DD-RSH-CAM single point, with a search for lower states, in our DFT code (80 atoms): 14 s on one H200.", "HSE06 single point of a reference in our DFT code, 2 runs (2 atoms): 22 to 32 s each on 8 vCPUs (AMD EPYC).", "r²SCAN single point, with a search for lower states, in our DFT code, 5 runs (80 atoms): 46 to 246 s each on 8 vCPUs (AMD EPYC, Intel Xeon).", "r²SCAN single point of a reference in our DFT code, 2 runs (2 atoms): 3 to 11 s each on 8 vCPUs (AMD EPYC, Intel Xeon).", "G₀W₀ of the host in our DFT code (40 atoms): 73 s on 16 vCPUs (Intel Xeon).", "G₀W₀ of a doped supercell in our DFT code, 3 runs (80 atoms): 81 to 541 s each on 16 vCPUs (AMD EPYC, Intel Xeon)."]}